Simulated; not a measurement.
{"formula": "V2O3F3", "space_group": "P1", "property": "orbital make-up of the electronic states", "method": {"name": "r²SCAN+U (U = 1 eV on V), with Löwdin's projections of the states", "program": "our DFT code", "known_error": "In our tests on eleven compounds of Cr to Ni, VASP's U, which acts on other orbitals than our DFT code's, gave the d states 1 to 9 points more of the valence edge, in one made the lowest empty state another band's, and moved the d states' centre up by up to 0.4 eV and the anion's p down by up to 0.6 in the five where those were compared, while another choice of orbitals often changes a share by 10 to 60% of itself."}, "notes": ["Our DFT code projects the states on free atoms' orbitals, made orthogonal by Löwdin's method, and our own script averages over energy, so counts and shares are approximate.", "A shell's centre is the mean energy of the middle 80% of its filled states, over all its element's atoms, and its marks are the means around their 10% and 90% points. Its count includes its share of the bonds, so a formally empty shell has one too.", "What a shell has below the lowest energy that is counted, as in the 2s bands of N, O and F, is left out, so its count can be short.", "Energies are from the valence-band top, and states are counted down to −12 eV. A shell may have gaps between its marks, so its centre is a mean and needn't be a level. Weight in a distant band can pull a mark far out, and the centre too.", "The U lowers the filled states of the shell that it acts on and raises the empty ones, so these figures depend on its size.", "The shares of the highest filled and the lowest empty state are means over any states that are degenerate with them. Those within 0.3 eV can differ, since a flatter band nearby can outweigh that state.", "The rest of the states lies in shells that aren't named, such as most elements' outer s, or in no orbital, as between the atoms. Most metals' empty p shells aren't projected on, so their neighbours' counts and shares take in part of that weight.", "The remaining notes are on the crystal's structure and ground state.", "r²SCAN+U can choose the wrong magnetic order, or give one to a crystal that really has none.", "A U can give moments to a compound with one d electron that really has none, as it does the metal SrVO₃, and VO₂, whose ions really pair."], "caution": "The crystal's structure or ground state is in some doubt; see the notes after the results.", "structure": {"cell": {"a": 5.133, "b": 5.17, "c": 12.953, "alpha": 90.33, "beta": 90.2, "gamma": 119.96}, "sites": [["V", "1a", 0, 0, 0], ["V", "1a", 0.0065, 0.8999, 0.4984], ["V", "1a", 0.2924, 0.5906, 0.6734], ["V", "1a", 0.3616, 0.6628, 0.1637], ["V", "1a", 0.6423, 0.2854, 0.8253], ["V", "1a", 0.6755, 0.2531, 0.3392], ["O", "1a", 0.2198, 0.8467, 0.5809], ["O", "1a", 0.2235, 0.2573, 0.0813], ["O", "1a", 0.4071, 0.9289, 0.2448], ["O", "1a", 0.4391, 0.3617, 0.7454], ["O", "1a", 0.6552, 0.8348, 0.0861], ["O", "1a", 0.7509, 0.0492, 0.413], ["O", "1a", 0.8913, 0.1746, 0.9214], ["O", "1a", 0.9014, 0.623, 0.4142], ["O", "1a", 1.0142, 0.514, 0.7522], ["F", "1a", 0.0748, 0.2716, 0.5773], ["F", "1a", 0.0837, 0.6829, 0.078], ["F", "1a", 0.3085, 0.0083, 0.9136], ["F", "1a", 0.3185, 0.1939, 0.4172], ["F", "1a", 0.5383, 0.5032, 0.2496], ["F", "1a", 0.5931, 0.9378, 0.748], ["F", "1a", 0.654, 0.7045, 0.577], ["F", "1a", 0.7375, 0.5958, 0.9213], ["F", "1a", 0.9799, 0.3628, 0.2393]], "relaxed_in": "r²SCAN+U (U = 1 eV on V)", "starting_structure": "a calculated one from the Materials Project"}, "values": {"filled_shells": {"V 3d": {"electrons_per_atom": 2.8, "centre_eV": -4.19, "lower_mark_eV": -6.3, "upper_mark_eV": -0.6}, "O 2p": {"electrons_per_atom": 4.6, "centre_eV": -3.57, "lower_mark_eV": -5.7, "upper_mark_eV": -1.8}, "F 2p": {"electrons_per_atom": 5.6, "centre_eV": -4.57, "lower_mark_eV": -6.4, "upper_mark_eV": -2.8}}, "shares_within_0.3_eV_of_the_valence_band_top_percent": {"V 3d": 79, "F 2p": 12, "O 2p": 8, "the rest": 1}, "shares_within_0.3_eV_of_the_conduction_band_bottom_percent": {"V 3d": 80, "O 2p": 17, "F 2p": 2, "the rest": 1}, "shares_of_the_highest_filled_state_percent": {"V 3d": 77, "O 2p": 11, "F 2p": 10, "the rest": 1}, "shares_of_the_lowest_empty_state_percent": {"V 3d": 81, "O 2p": 16, "F 2p": 2, "the rest": 1}}, "ground_state": {"method": "r²SCAN+U", "program": "our DFT code", "energy_above_hull_meV_per_atom": 13, "magnetic_order": "antiferromagnetic"}, "notes_on_the_results": {"notes": ["The remaining notes are on the crystal's structure and ground state.", "Another structure of this formula, one built by analogy in space group P-1, is large and not calculated here, and lies about 7 meV per atom below the crystal by learned potentials' estimate. The estimate rests on a structure that a learned potential relaxed, and DFT didn't.", "The electrons with a U may settle in several states, and this is the lowest that a search found in this cell."]}, "run_times": {"this_property": ["Our DFT code, r²SCAN+U single point with density of states (48 atoms, 45 k-points, 385-point k-mesh for the density of states, spin-polarised): 16 min on 16 vCPUs (AMD EPYC)."]}}